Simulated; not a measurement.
{"series": "Capture at the (-2/-3) level of Mg_Zn in crystalline InGaZnO₄, with Ga and Zn ordered in rows, alone and with a neighbouring defect", "what_changes": "the neighbour", "about": "These values are gathered from the members' own records, and the series may have further members that aren't given here. A pair of members is compared in the methods that have both. The methods disagree on it if two put it in opposite orders, each by more than any stated margin, and it's otherwise too close to tell if one is within that margin. Signs are counted likewise. A percentage is null where the mean size is within the margin. Agreement between methods doesn't show that they're right.", "quantities": [{"quantity": "the level above the valence band, in eV", "methods_and_checks": ["DFT, in supercells of 120 to 224 sites, with the screened hybrid HSE06, r²SCAN with 1/ε∞ of exact exchange (DD-r²SCAN), the middle-range hybrid HISS and plain r²SCAN. Each has its own band edges and its own curves, along the line between the two charges' minima. A small v is a vacancy. HSE06's levels passed their lab check, missing 55 measured ones, mostly in Si, Ge and GaN, by 0.13 eV on average (10% of the gap), while HISS's and r²SCAN's failed it. HSE06's differences within a host missed by 0.14 eV, nearly their own mean size, its only three in oxides were about 0.4 eV too shallow, and no gate oxide or silicon nitride was checked."], "members": [{"member": "Mg_Zn–v_Ga", "note": "-2 is never the stable charge. Its own record has further notes.", "HSE06": 1.66, "DD-r²SCAN": 2.34, "HISS": 2.24, "r²SCAN": 0.95}, {"member": "Mg_Zn–v_In", "note": "It lies on site 2 of In's 2 kinds (6 O at a mean 2.19 Å in the crystal). Its own record has further notes. The search for starts, in HSE06 or r²SCAN, met a state well under its own lowest Mg_Zn–v_In(-2), at this charge or another, in which the host had rearranged further or another defect had formed. That state wasn't taken as a start.", "HSE06": 1.54, "DD-r²SCAN": 2.17, "HISS": 2.13, "r²SCAN": 0.66}], "agreement": {"margin": 0.03, "all methods": {"on_each_member's_sign": {"agree": 2, "disagree": 0}, "on_each_pair's_order": {"agree": 1, "disagree": 0}}, "DD-r²SCAN against HSE06": {"on_each_member's_sign": {"agree": 2, "disagree": 0}, "on_each_pair's_order": {"agree": 1, "disagree": 0}, "mean_difference": 0.655, "mean_absolute_difference_as_percent_of_the_mean_size": 40.9, "mean_absolute_difference_in_changes_between_members_as_percent_of_their_mean_size": 41.7}, "HISS against HSE06": {"on_each_member's_sign": {"agree": 2, "disagree": 0}, "on_each_pair's_order": {"agree": 1, "disagree": 0}, "mean_difference": 0.585, "mean_absolute_difference_as_percent_of_the_mean_size": 36.6, "mean_absolute_difference_in_changes_between_members_as_percent_of_their_mean_size": 8.3}, "r²SCAN against HSE06": {"on_each_member's_sign": {"agree": 2, "disagree": 0}, "on_each_pair's_order": {"agree": 1, "disagree": 0}, "mean_difference": -0.795, "mean_absolute_difference_as_percent_of_the_mean_size": 49.7, "mean_absolute_difference_in_changes_between_members_as_percent_of_their_mean_size": 141.7}}}, {"quantity": "the mean of the two charges' relaxation energies, in eV", "methods_and_checks": ["DFT, in supercells of 120 to 224 sites, with the screened hybrid HSE06, r²SCAN with 1/ε∞ of exact exchange (DD-r²SCAN), the middle-range hybrid HISS and plain r²SCAN. Each has its own band edges and its own curves, along the line between the two charges' minima. A small v is a vacancy. These missed their lab check: 20 in HSE06, mostly in GaN, were too large by 0.17 eV on average (53% of their mean), as an offset and not a factor, though changes within a host were good to 28%."], "members": [{"member": "Mg_Zn–v_Ga", "note": "-2 is never the stable charge. Its own record has further notes.", "HSE06": 1.06, "DD-r²SCAN": 1.28, "HISS": 1.39, "r²SCAN": 0.43}, {"member": "Mg_Zn–v_In", "note": "It lies on site 2 of In's 2 kinds (6 O at a mean 2.19 Å in the crystal). Its own record has further notes. r²SCAN's rests on an extended curve.", "HSE06": 1.11, "DD-r²SCAN": 1.29, "HISS": 1.37, "r²SCAN": 0.39}], "agreement": {"margin": 0.03, "all methods": {"on_each_member's_sign": {"agree": 2, "disagree": 0}, "on_each_pair's_order": {"agree": 0, "disagree": 1}}, "DD-r²SCAN against HSE06": {"on_each_member's_sign": {"agree": 2, "disagree": 0}, "on_each_pair's_order": {"agree": 0, "disagree": 0, "too_close_to_tell": 1}, "mean_absolute_difference_as_percent_of_the_mean_size": 18.4, "mean_absolute_difference_in_changes_between_members_as_percent_of_their_mean_size": 80.0}, "HISS against HSE06": {"on_each_member's_sign": {"agree": 2, "disagree": 0}, "on_each_pair's_order": {"agree": 0, "disagree": 0, "too_close_to_tell": 1}, "mean_difference": 0.295, "mean_absolute_difference_as_percent_of_the_mean_size": 27.2, "mean_absolute_difference_in_changes_between_members_as_percent_of_their_mean_size": 140.0}, "r²SCAN against HSE06": {"on_each_member's_sign": {"agree": 2, "disagree": 0}, "on_each_pair's_order": {"agree": 0, "disagree": 1}, "mean_difference": -0.675, "mean_absolute_difference_as_percent_of_the_mean_size": 62.2, "mean_absolute_difference_in_changes_between_members_as_percent_of_their_mean_size": 180.0}}}, {"quantity": "the classical barrier to capturing an electron, in eV, where the level is in the gap and the curves give one under 2.5", "methods_and_checks": ["DFT, in supercells of 120 to 224 sites, with the screened hybrid HSE06, r²SCAN with 1/ε∞ of exact exchange (DD-r²SCAN), the middle-range hybrid HISS and plain r²SCAN. Each has its own band edges and its own curves, along the line between the two charges' minima. A small v is a vacancy. These missed their lab check: half of 16 in HSE06 were 0.12 to 2.3 eV where the measured activation energy is under 0.09, so a high one doesn't show that the real capture is slow."], "members": [{"member": "Mg_Zn–v_Ga", "note": "-2 is never the stable charge. Its own record has further notes.", "HSE06": 0.0, "DD-r²SCAN": 0.02, "HISS": 0.02, "r²SCAN": 0.08}, {"member": "Mg_Zn–v_In", "note": "It lies on site 2 of In's 2 kinds (6 O at a mean 2.19 Å in the crystal). Its own record has further notes.", "HSE06": 0.01, "DD-r²SCAN": 0.06, "HISS": 0.04}]}, {"quantity": "the classical barrier to capturing a hole, in eV, where the level is in the gap and the curves give one under 2.5", "methods_and_checks": ["DFT, in supercells of 120 to 224 sites, with the screened hybrid HSE06, r²SCAN with 1/ε∞ of exact exchange (DD-r²SCAN), the middle-range hybrid HISS and plain r²SCAN. Each has its own band edges and its own curves, along the line between the two charges' minima. A small v is a vacancy. These missed their lab check: half of 16 in HSE06 were 0.12 to 2.3 eV where the measured activation energy is under 0.09, so a high one doesn't show that the real capture is slow."], "members": [{"member": "Mg_Zn–v_Ga", "note": "-2 is never the stable charge. Its own record has further notes. HSE06's, DD-r²SCAN's, HISS's and r²SCAN's rest on an extended curve."}, {"member": "Mg_Zn–v_In", "note": "It lies on site 2 of In's 2 kinds (6 O at a mean 2.19 Å in the crystal). Its own record has further notes. HSE06's, DD-r²SCAN's, HISS's and r²SCAN's rest on an extended curve.", "HSE06": 0.06, "r²SCAN": 0.07}]}]}